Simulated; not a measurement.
{"formula": "Co2SbAs", "space_group": "Pmmn", "property": "Mössbauer parameters", "of": {"nucleus": "121Sb"}, "method": {"name": "r²SCAN", "program": "dft", "known_error": "In our tests its isomer shifts missed 16 measured ones by 0.5 mm/s on average, and its quadrupole couplings missed 83 measured ones of various elements, three of them Sb's, by 10% in the median."}, "notes": ["The parameters are for atoms at rest. Velocities are for the γ ray of 37.13 keV. The coupling is eQVzz, for the ground level's tabulated quadrupole moment Q of −543 mb (Stone, IAEA, INDC(NDS)-0833, 2021).", "The hyperfine field rests on the calculated magnetic order, leaves out its orbital and dipolar parts, and isn't given as a value. At Sb in Pd₂MnSb it was 15% too large (Phys. Rev. C 13, OSTI 7362589).", "The isomer shift is against InSb, from the density at the nucleus by a straight line that is fitted to the measured shifts of 16 sites. In our tests that line put InSb itself at +0.47 mm/s, and not at zero. How well it ranks similar crystals hasn't been tested.", "Spin–orbit coupling is left out, which can move the gradients at and beside Sb. In our tests it moved some heavy elements' by next to nothing, and Bi's in Bi₂Se₃ by over half.", "The gradients are those of the magnetic state, whose order, uneven filling of the orbitals or slight distortion can give a site a gradient or an asymmetry that the structure's symmetry forbids.", "The remaining notes are on the crystal's structure and ground state.", "r²SCAN puts the magnetic metals Cr, Fe and Co too low in energy beside many of their compounds, so one that has been made can seem unstable, most of all where that element is among its competing phases."], "caution": "The crystal's structure or ground state is in some doubt; see the notes after the results.", "values": {"sites": {"Sb": {"isomer_shift_mm_per_s": 0.95, "quadrupole_coupling_mm_per_s": -5.53, "Vzz_1e21_V_per_m2": 12.6, "asymmetry": 0.31, "Vzz_axis": "along b", "contact_hyperfine_field_T": null}}}, "structure": {"origin_choice": 2, "cell": {"a": 3.708, "b": 5.106, "c": 6.367}, "sites": [["Co", "4e", 0.25, 0.0055, 0.2238], ["Sb", "2a", 0.25, 0.25, 0.5844], ["As", "2b", 0.25, 0.75, 0.9148]], "relaxed_in": "r²SCAN", "starting_structure": "a calculated one from the Open Quantum Materials Database"}, "ground_state": {"method": "r²SCAN", "program": "dft", "energy_above_hull_meV_per_atom": 64, "magnetic_order": "antiferromagnetic"}, "notes_on_the_results": {"notes": ["At Sb the calculation gives a contact hyperfine field of zero.", "By Löwdin's projections, Sb's valence shell holds 1.66 s and 3.40 p electrons, of which the p orbital along the axis of Vzz holds 1.07 electrons, and the two across it 1.16 each on average. These counts move charge from anions to cations, so they compare only between sites with like neighbours, and to about 0.03 electron. In our tests an imbalance of under 0.2 electron followed the gradient poorly. In a few test crystals an s electron was worth about −19 mm/s of shift, and a p electron +1.", "The remaining notes are on the crystal's structure and ground state.", "Learned potentials relaxed some other structures of this formula and put them higher, and DFT didn't calculate them, so one may still be lower.", "DFT often gives a metal weak moments that the real one lacks, so this one's may not be real.", "In its magnetic order, a distortion strains the crystal by up to 0.2%, which is averaged out in the structure that is given."]}, "run_times": {"this_property": ["r²SCAN single point with electric field gradients, 2 runs (16 atoms, spin-polarised): 42 s (360 k-points) and 1.8 min (880 k-points) on 16 vCPUs (AMD EPYC).", "r²SCAN single point (16 atoms, 384 k-points, spin-polarised): 61 s on 16 vCPUs (AMD EPYC).", "Together these used 57 vCPU-minutes."]}}